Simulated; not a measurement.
{"formula": "CeSiO4", "space_group": "I4_1/amd", "property": "point defect", "of": {"defect": "N on O's site"}, "method": {"name": "HSE06 supercell at one k-point, with the atoms held where r²SCAN left them after a search in PBEsol, and corrected for its size", "program": "VASP 6.6.1, with our DFT code for the band gap and the permittivities, and pydefect 0.10.1 for the correction"}, "notes": ["Charges from +1 to −1 were calculated, in a supercell of 72 atoms whose images lie 9.9 Å apart. There, at one mean-value k-point, away from Γ, VASP relaxed ten defect structures with PBEsol, and then, with r²SCAN, the best at each charge that the defect held. A relaxation stops, often at its first step in the second functional, once it is predicted to gain under 4 meV more in the first or 8 meV in the second, and that gain is counted. One that runs out of steps may have up to 50 meV left. The size correction (after Kumagai and Oba) uses a static permittivity of 16 to 22 by axis.", "Each charge's spin was chosen at a k-point that splits degenerate levels, and in PBEsol unless another came close there, so a higher one may be the true one. Only the nearest neighbours are listed, so longer bonds may be left out.", "The remaining notes are on the crystal's structure and ground state.", "The gap in r²SCAN is typically 20 to 30% too narrow, by our tests."], "caution": "Some of these results are doubtful; see the notes after them.", "structure": {"origin_choice": 2, "cell": {"a": 6.996, "c": 6.234}, "sites": [["Ce", "4a", 0, 0.75, 0.125], ["Si", "4b", 0, 0.25, 0.375], ["O", "16h", 0, 0.0712, 0.2066]], "relaxed_in": "r²SCAN", "starting_structure": "a measured one from the Crystallography Open Database"}, "values": {"host_band_gap_eV": 3.18, "stable_charges": [1, 0, -1], "transition_levels": [{"charges": "+1/0", "above_valence_band_eV": 1.5, "below_conduction_band_eV": 1.68}, {"charges": "0/-1", "above_valence_band_eV": 2.09, "below_conduction_band_eV": 1.09}]}, "ground_state": {"method": "r²SCAN", "program": "our DFT code", "energy_above_hull_meV_per_atom": 22, "magnetic_order": "none"}, "notes_on_the_results": {"notes": ["VASP then ran HSE06 on four of the defect's structures and on the perfect cell, with the atoms held. Those are the states that were stable in r²SCAN or might become so, and the hybrid hasn't tested any other charge. The valence-band top is the perfect cell's highest level, moved by r²SCAN's step from its k-point to the true top, and the gap of 3.2 eV is HSE06's by our DFT code.", "As the Fermi level rises through the gap, the defect's charge goes from +1 to 0, then −1. (+1/0) lies 1.50 eV above the valence-band top and 1.68 eV below the conduction-band bottom. (0/−1) lies 2.09 eV above the valence-band top and 1.09 eV below the conduction-band bottom.", "Counting from the valence-band top, the study from r²SCAN's energies, in the same gap, has (+1/0) at 1.44 eV; (0/−1) at 2.00 eV.", "At a charge of −1, it has 1 Si at 1.69 Å and 2 Ce at 2.20 to 2.28 Å, where O had 1 Si at 1.63 Å and 2 Ce at 2.30 to 2.42 Å. At a charge of 0, with one unpaired electron and 76% of the atoms' spin on one N, it has 1 Si at 1.73 Å and 2 Ce at 2.35 to 2.46 Å, where O had 1 Si at 1.63 Å and 2 Ce at 2.30 to 2.42 Å. At a charge of +1, with two unpaired electrons and 78% of the atoms' spin on one N, it has 1 Si at 1.77 Å and 1 Ce at 2.48 Å, where O had 1 Si at 1.63 Å and 2 Ce at 2.30 to 2.42 Å (of which 1 Ce is now 2.73 Å away).", "Much of the conduction-band bottom lies on Ce, whose 4f levels r²SCAN misplaces, so the defect's levels are less sure than usual.", "HSE06 often makes so wide a gap too narrow, by a few tenths of an eV or, in the widest, by over 2 eV, so levels may lie further from one edge or both than is given, and one just inside the true gap may be missed."], "on_the_method": {"known_error": "Only two deep acceptors' levels were checked, which were 0.06 and 0.13 eV deeper than measured."}}, "run_times": {"this_property": ["Our DFT code, r²SCAN single point (12 atoms, 4×4×4 k-mesh): 7 s on 4 vCPUs (Intel Xeon 6975P-C).", "Our DFT code, HSE06 single point with band energies (12 atoms, 4×4×4 k-mesh, bands at 3 k-points): 31 s on 16 vCPUs (Intel Xeon).", "Our DFT code, r²SCAN single point with band energies (12 atoms, 5×5×5 k-mesh, bands at 4 k-points): 8 s on 4 vCPUs (Intel Xeon).", "Our DFT code, r²SCAN DFPT Γ-point phonons, permittivity and Born charges with their ground state (12 atoms, 5×5×5 k-mesh, 6×6×6 k-mesh for the field's response in a reduced basis, 12×12×12 k-mesh for the sum of the electric susceptibility): 4.5 min on 16 vCPUs (Intel Xeon).", "pydefect, finite-size charge corrections, 18 runs: 2 to 4 s each on 4 vCPUs (AMD EPYC), summing to 49 s.", "Its runs, timed or not, include those on the perfect crystal, and the semilocal search for the defect's structures."]}}